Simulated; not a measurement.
{"series": "Core levels after a step on hydroxylated bixbyite In₂O₃(111), with 3.4 bridging OH per nm²: H₂O replaces one Me of grafted InMe₃", "what_changes": "the number of ligands lost to the surface before", "about": "These values are gathered from the members' own records, and the series may have further members that aren't given here. A pair of members is compared in the methods that have both. The methods disagree on it if two put it in opposite orders, each by more than any stated margin, and it's otherwise too close to tell if one is within that margin. Signs are counted likewise. A percentage is null where the mean size is within the margin. Agreement between methods doesn't show that they're right.", "quantities": [{"quantity": "In 3d5/2 binding energy from the clean face's vacuum level, in eV", "methods_and_checks": ["Plane-wave PAW DFT in VASP 6.6.1, as the difference of total energies with and without a core hole, corrected on a surface for the hole's periodic images. Each functional takes the same structure, which r²SCAN+rVV10 in our DFT code relaxed, mostly from a learned potential's proposal. Each element's binding energies are tied to one measured line, so the functionals' agreement on their size shows little, and it's their changes between members that test them. The runs have a frozen core, and on our test molecules r²SCAN's 2p shifts of Al, Si, P and S were on average 6 to 7% larger than all-electron PySCF's, by up to 0.6 eV, and some metals' were off by as large a share or more. A small shift whose initial- and final-state parts nearly cancel can be off by a larger one. A member with unlike atoms of an element gives the sort that its note names. Unless the quantity names an element, that atom can be of another element from one member to the next, as the one that binds comes first. Outside metals each face has its own zero, its vacuum level, so a change of binding energy between faces includes that of their potentials, and spectra wouldn't show it as it stands. Members can differ in their site and coverage, and their own records have the known errors."], "members": [{"member": "1", "note": "3d5/2 of In in CH4InO, bonded to O and C, and to 2 O of the surface; its own record has a doubt; its sort is unchecked against measurements", "r²SCAN": 449.24, "HSE06": 449.28, "PBEsol": 449.21}, {"member": "2", "note": "3d5/2 of In in HInO, bonded to O, and to 3 O of the surface; its sort is unchecked against measurements", "r²SCAN": 449.37, "HSE06": 449.46, "PBEsol": 449.28}], "agreement": {"margin": 0.1, "all methods": {"on_each_member's_sign": {"agree": 2, "disagree": 0}, "on_each_pair's_order": {"agree": 0, "disagree": 0, "too_close_to_tell": 1}}, "HSE06 against r²SCAN": {"on_each_member's_sign": {"agree": 2, "disagree": 0}, "on_each_pair's_order": {"agree": 1, "disagree": 0}, "mean_difference": 0.065, "mean_absolute_difference_as_percent_of_the_mean_size": 0.0, "mean_absolute_difference_in_changes_between_members_as_percent_of_their_mean_size": 38.5}, "PBEsol against r²SCAN": {"on_each_member's_sign": {"agree": 2, "disagree": 0}, "on_each_pair's_order": {"agree": 0, "disagree": 0, "too_close_to_tell": 1}, "mean_difference": -0.06, "mean_absolute_difference_as_percent_of_the_mean_size": 0.0, "mean_absolute_difference_in_changes_between_members_as_percent_of_their_mean_size": 46.2}}}, {"quantity": "O 1s binding energy from the clean face's vacuum level, in eV", "methods_and_checks": ["Plane-wave PAW DFT in VASP 6.6.1, as the difference of total energies with and without a core hole, corrected on a surface for the hole's periodic images. Each functional takes the same structure, which r²SCAN+rVV10 in our DFT code relaxed, mostly from a learned potential's proposal. Each element's binding energies are tied to one measured line, so the functionals' agreement on their size shows little, and it's their changes between members that test them. The runs have a frozen core, and on our test molecules r²SCAN's 2p shifts of Al, Si, P and S were on average 6 to 7% larger than all-electron PySCF's, by up to 0.6 eV, and some metals' were off by as large a share or more. A small shift whose initial- and final-state parts nearly cancel can be off by a larger one. A member with unlike atoms of an element gives the sort that its note names. Unless the quantity names an element, that atom can be of another element from one member to the next, as the one that binds comes first. Outside metals each face has its own zero, its vacuum level, so a change of binding energy between faces includes that of their potentials, and spectra wouldn't show it as it stands. Members can differ in their site and coverage, and their own records have the known errors."], "members": [{"member": "1", "note": "1s of O in CH4InO, bonded to H and In; its own record has a doubt; its sort is unchecked against measurements", "r²SCAN": 535.84, "HSE06": 535.79, "PBEsol": 535.9}, {"member": "2", "note": "1s of O in HInO, bonded to H and In; its sort is unchecked against measurements", "r²SCAN": 535.92, "HSE06": 535.95, "PBEsol": 535.94}], "agreement": {"margin": 0.1, "all methods": {"on_each_member's_sign": {"agree": 2, "disagree": 0}, "on_each_pair's_order": {"agree": 0, "disagree": 0, "too_close_to_tell": 1}}, "HSE06 against r²SCAN": {"on_each_member's_sign": {"agree": 2, "disagree": 0}, "on_each_pair's_order": {"agree": 0, "disagree": 0, "too_close_to_tell": 1}, "mean_difference": -0.01, "mean_absolute_difference_as_percent_of_the_mean_size": 0.0, "mean_absolute_difference_in_changes_between_members_as_percent_of_their_mean_size": null}, "PBEsol against r²SCAN": {"on_each_member's_sign": {"agree": 2, "disagree": 0}, "on_each_pair's_order": {"agree": 0, "disagree": 0, "too_close_to_tell": 1}, "mean_difference": 0.04, "mean_absolute_difference_as_percent_of_the_mean_size": 0.0, "mean_absolute_difference_in_changes_between_members_as_percent_of_their_mean_size": null}}}, {"quantity": "shift from the substrate's own line, of a surface atom that the species has changed, in eV", "methods_and_checks": ["Plane-wave PAW DFT in VASP 6.6.1, as the difference of total energies with and without a core hole, corrected on a surface for the hole's periodic images. Each functional takes the same structure, which r²SCAN+rVV10 in our DFT code relaxed, mostly from a learned potential's proposal. Each element's binding energies are tied to one measured line, so the functionals' agreement on their size shows little, and it's their changes between members that test them. The runs have a frozen core, and on our test molecules r²SCAN's 2p shifts of Al, Si, P and S were on average 6 to 7% larger than all-electron PySCF's, by up to 0.6 eV, and some metals' were off by as large a share or more. A small shift whose initial- and final-state parts nearly cancel can be off by a larger one. A member with unlike atoms of an element gives the sort that its note names. Unless the quantity names an element, that atom can be of another element from one member to the next, as the one that binds comes first. Outside metals each face has its own zero, its vacuum level, so a change of binding energy between faces includes that of their potentials, and spectra wouldn't show it as it stands. Members can differ in their site and coverage, and their own records have the known errors."], "members": [{"member": "1", "note": "1s of surface O bonded to 3 In, and to In of the species; its own record has a doubt; its sort is unchecked against measurements", "r²SCAN": 0.36, "HSE06": 0.36, "PBEsol": 0.36}, {"member": "2", "note": "1s of surface O bonded to 2 In, and to In of the species; its sort is unchecked against measurements", "r²SCAN": 0.13, "HSE06": 0.15, "PBEsol": 0.12}], "agreement": {"margin": 0.1, "all methods": {"on_each_member's_sign": {"agree": 2, "disagree": 0}, "on_each_pair's_order": {"agree": 1, "disagree": 0}}, "HSE06 against r²SCAN": {"on_each_member's_sign": {"agree": 2, "disagree": 0}, "on_each_pair's_order": {"agree": 1, "disagree": 0}, "mean_difference": 0.01, "mean_absolute_difference_as_percent_of_the_mean_size": 4.1, "mean_absolute_difference_in_changes_between_members_as_percent_of_their_mean_size": 8.7}, "PBEsol against r²SCAN": {"on_each_member's_sign": {"agree": 2, "disagree": 0}, "on_each_pair's_order": {"agree": 1, "disagree": 0}, "mean_difference": -0.005, "mean_absolute_difference_as_percent_of_the_mean_size": 2.0, "mean_absolute_difference_in_changes_between_members_as_percent_of_their_mean_size": 4.3}}}]}